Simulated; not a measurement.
{"formula": "Y2MnNi2", "space_group": "Immm", "property": "altermagnetism and spin splitting", "method": {"name": "r²SCAN", "program": "dft", "known_error": "Its classing of a given order agreed with a second analysis for all 137 antiferromagnets in our tests, so it is as sure as the calculated order and structure."}, "notes": ["The remaining notes are on the crystal's structure and ground state.", "r²SCAN can give a metal moments that are too large, or that the real one lacks, and can choose the wrong order."], "caution": "The crystal's structure or ground state is in some doubt; see the notes after the results.", "values": {"is_altermagnet": false, "largest_spin_moment_within_a_sphere_μB": 3.76}, "structure": {"cell": {"a": 4.141, "b": 5.454, "c": 8.345}, "sites": [["Y", "4i", 0, 0, 0.2974], ["Mn", "2b", 0, 0.5, 0.5], ["Ni", "4g", 0, 0.2675, 0]], "relaxed_in": "r²SCAN", "starting_structure": "a calculated one from the Alexandria database"}, "ground_state": {"method": "r²SCAN", "program": "dft", "energy_above_hull_meV_per_atom": 8, "magnetic_order": "antiferromagnetic"}, "notes_on_the_results": {"notes": ["In the calculated order, spins are parallel out to 4.14 Å, and opposed in half of the Mn–Mn pairs at 5.40 Å and in all at 5.45 Å. The real crystal's pattern can be another.", "It isn't an altermagnet, since a translation takes one spin's atoms to the other's, which makes the two spins' bands the same at every k-point. None of the orders that were searched is one.", "The remaining notes are on the crystal's structure and ground state.", "In its magnetic order, a distortion strains the crystal by up to 1.9% and shifts atoms by up to 0.01 Å, which is averaged out in the structure that is given."]}}